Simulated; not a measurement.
{"formula": "Ca2PuTe3", "space_group": "Immm", "property": "electric field gradients and quadrupole couplings", "method": {"name": "r²SCAN+rVV10", "program": "dft", "known_error": "In our tests on 74 crystals, none a known magnet or with a U, 83 quadrupole couplings lay typically 10% from the measured ones, but small ones can be far off, and in four salts with nearly degenerate d orbitals Fe's Mössbauer splittings were mostly 1.6 to 3 times too large."}, "notes": ["The gradients are for atoms at rest. Vzz is the tensor's principal value of largest size. A coupling is the size of eQVzz/h, for the isotope's tabulated quadrupole moment Q (Stone, IAEA, INDC(NDS)-0833, 2021). A site's number counts its element's sites in the structure's order.", "Spin–orbit coupling is left out, which can move the gradients at and beside Pu and Te. In our tests it moved some heavy elements' by next to nothing, and Bi's in Bi₂Se₃ by over half.", "The remaining notes are on the crystal's structure and ground state.", "A partly filled 5f shell has several states in r²SCAN, and a calculation can end in one that is up to 0.1 eV per atom above the lowest, with another gap and another ranking of the magnetic orders. In our tests, r²SCAN's volumes for metals with moments on plutonium ran from 6% too small to 10% too large.", "The ground state's moments on plutonium are the spins alone, without the orbital moments that spin–orbit coupling brings. The real moments on plutonium, and their order, may be quite different, and in many such metals they vanish.", "DFT can miss strong correlation in the 5f bands of plutonium, so the real states at the Fermi level may be quite different.", "r²SCAN+rVV10 can give a metal moments that are too large, or that the real one lacks, and can choose the wrong order."], "caution": "Some of these results are doubtful; see the notes after them.", "structure": {"cell": {"a": 4.477, "b": 6.365, "c": 13.507}, "sites": [["Ca", "4i", 0, 0, 0.3337], ["Pu", "2a", 0, 0, 0], ["Te", "2d", 0.5, 0, 0.5], ["Te", "4j", 0.5, 0, 0.1686]], "relaxed_in": "r²SCAN+rVV10", "starting_structure": "a calculated one from the Alexandria database"}, "values": {"sites": {"Ca": {"Vzz_1e21_V_per_m2": 0.11, "asymmetry": 0.03, "Vzz_axis": "along b (towards a neighbouring Te)", "isotope": "43Ca", "quadrupole_coupling_size_MHz": 0.109, "highest_NQR_line_MHz": 0.023}, "Pu": {"Vzz_1e21_V_per_m2": null}, "Te1": {"Vzz_1e21_V_per_m2": -2.6, "asymmetry": 0.04}, "Te2": {"Vzz_1e21_V_per_m2": 1.06, "asymmetry": 0.66}}}, "ground_state": {"method": "r²SCAN+rVV10", "program": "dft", "energy_above_hull_meV_per_atom": 32, "magnetic_order": "antiferromagnetic", "kind_of_order_is_decided_in_this_method": false}, "notes_on_the_results": {"notes": ["In 10²¹ V/m², Vzz comes out as +5.54 (asymmetry 0.33) at Pu. That isn't given as a value, since the f shell may be partly filled, and this calculation can't be relied on for which of its orbitals are filled.", "At Te1 and Te2, a coarser mesh of k-points may change the gradient by up to a quarter, or by 0.04 × 10²¹ V/m² where it is small.", "The gradients are those of the magnetic state, whose order, uneven filling of the orbitals or slight distortion can give a site a gradient or an asymmetry that the structure's symmetry forbids. Where it makes a site's atoms differ, the largest is given. Vzz runs from +0.094 to +0.110 at Ca and from +0.96 to +1.06 at Te2. An NQR line leaves out the hyperfine field of that order, which would split it.", "The remaining notes are on the crystal's structure and ground state.", "The magnetic order is undecided, since the lowest states are too close to rank with confidence.", "Spin–orbit coupling takes the ground state's density of states at the Fermi level from 0.30 to 0.54 per eV per atom. So large a change may come from a sharp peak, and is then unreliable."]}, "run_times": {"this_property": ["r²SCAN+rVV10 single point with electric field gradients, 2 runs (24 atoms, spin-polarised): 4.5 min (112 k-points) and 8.6 min (240 k-points) on 16 vCPUs (Intel Xeon)."]}}